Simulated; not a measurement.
{"formula": "HfTi2Ni2Pd2As4", "space_group": "Pm", "property": "orbital make-up of the electronic states", "method": {"name": "r²SCAN, with Löwdin's projections of the states", "program": "our DFT code", "known_error": "In our tests on 61 crystals, our DFT code and VASP agreed within 0.05 eV on a centre and 1 point on a share nine times in ten, but another choice of orbitals often changes a share by 10 to 60% of itself, and typically moves a centre by 0.1 eV, or by 0.3 for an early metal's d and 0.7 for a metal's p."}, "notes": ["Our DFT code projects the states on free atoms' orbitals, made orthogonal by Löwdin's method, and our own script averages over energy, so counts and shares are approximate.", "A shell's centre is the mean energy of the middle 80% of its filled states, over all its element's atoms, and its marks are the means around their 10% and 90% points. Its count includes its share of the bonds, so a formally empty shell has one too.", "Energies are from the Fermi level, and states are counted down to −12 eV, or −17 for Hf 5d, Ti 3d, As 4s and As 4p. A shell may have gaps between its marks, so its centre is a mean and needn't be a level. Weight in a distant band can pull a mark far out, and the centre too.", "Densities of states are of both spins, and are converged to about 5%, except beside narrow peaks and in dips. Those at the Fermi level are averaged over about 0.1 eV, so beside a steep edge they take in its tail.", "The rest of the states lies in shells that aren't named, such as most elements' outer s, or in no orbital, as between the atoms. Most metals' empty p shells aren't projected on, so their neighbours' counts and shares take in part of that weight.", "These states are calculated without spin–orbit coupling, which would split Hf 5d."], "values": {"filled_shells": {"Hf 5d": {"electrons_per_atom": 3.2, "centre_eV": -3.28, "lower_mark_eV": null, "upper_mark_eV": -0.7}, "Ti 3d": {"electrons_per_atom": 2.9, "centre_eV": -2.26, "lower_mark_eV": -6.1, "upper_mark_eV": -0.5}, "Ni 3d": {"electrons_per_atom": 8.9, "centre_eV": -2.29, "lower_mark_eV": -4.1, "upper_mark_eV": -1.0}, "Pd 4d": {"electrons_per_atom": 9.2, "centre_eV": -3.8, "lower_mark_eV": -5.7, "upper_mark_eV": -1.8}, "As 4s": {"electrons_per_atom": 1.6, "centre_eV": -12.16, "lower_mark_eV": -13.2, "upper_mark_eV": -7.7}, "As 4p": {"electrons_per_atom": 3.8, "centre_eV": -4.34, "lower_mark_eV": -6.5, "upper_mark_eV": -1.3}}, "states_at_the_fermi_level_per_eV_per_atom": 0.16, "mean_states_per_eV_per_atom_in_ranges_from_the_fermi_level": {"−1.5 to 0 eV": 0.63, "−0.3 to 0 eV": 0.19, "0 to 0.3 eV": 0.52, "0 to 1.5 eV": 0.72}, "shares_at_the_fermi_level_percent": {"Ti 3d": 44, "Ni 3d": 16, "As 4p": 14, "Hf 5d": 12, "Pd 4d": 9, "As 4s": 1, "the rest": 5}, "states_at_the_fermi_level_per_eV_per_atom_of_its_element": {"Hf 5d": 0.21, "Ti 3d": 0.4, "Ni 3d": 0.14, "Pd 4d": 0.082, "As 4s": 0.004, "As 4p": 0.062}}, "structure": {"cell": {"a": 6.333, "b": 3.75, "c": 7.401, "beta": 91.79}, "sites": [["Hf", "1a", 0, 0, 0], ["Ti", "1a", 0.5012, 0, 0.1356], ["Ti", "1b", 0.9263, 0.5, 0.6344], ["Ni", "1a", 0.6009, 0, 0.7604], ["Ni", "1b", 0.3181, 0.5, 0.8767], ["Pd", "1a", 0.0978, 0, 0.3852], ["Pd", "1b", 0.8145, 0.5, 0.2557], ["As", "1a", 0.2263, 0, 0.699], ["As", "1a", 0.6778, 0, 0.456], ["As", "1b", 0.2399, 0.5, 0.1914], ["As", "1b", 0.6946, 0.5, 0.9277]], "relaxed_in": "r²SCAN", "starting_structure": "a calculated one from the Open Quantum Materials Database"}, "ground_state": {"method": "r²SCAN", "program": "our DFT code", "energy_above_hull_meV_per_atom": 31, "magnetic_order": "none"}, "notes_on_the_results": {"notes": ["Part of Hf 5d lies far down, among the s bands, which pull its lower mark down to −8.7 eV, so that isn't given as a value.", "Within 1.5 eV of the Fermi level the density of states, per eV and atom and averaged over about 0.1 eV, is highest (1.13) at +1.30 eV. Within 1.5 eV of the Fermi level it is lowest (0.16) at −0.05 eV."]}, "run_times": {"this_property": ["Our DFT code, r²SCAN single point with density of states (11 atoms, 300 k-points, 1,782-point k-mesh for the density of states): 2.4 min on 16 vCPUs (Intel Xeon)."]}}